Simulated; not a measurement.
{"formula": "ThNi2B2C", "space_group": "I4/mmm", "property": "electric field gradients and quadrupole couplings", "method": {"name": "r²SCAN", "program": "our DFT code", "known_error": "In our tests on 74 crystals, 83 quadrupole couplings of various elements lay typically 10% from the measured ones, and within 25% four times in five, though small ones can be far off."}, "notes": ["The gradients are for atoms at rest. Vzz is the tensor's principal value of largest size. A coupling is the size of eQVzz/h, for the isotope's tabulated quadrupole moment Q (Stone, IAEA, INDC(NDS)-0833, 2021).", "Spin–orbit coupling is left out, which can move the gradients at and beside Th. In our tests it moved some heavy elements' by next to nothing, and Bi's in Bi₂Se₃ by over half.", "The gradient at Ni is less sure than the known error says. In our repeats of gradients over 0.3 × 10²¹ V/m² that passed our other checks, our DFT code's and VASP's sizes differed by over a quarter at 17 of 48 sites of Ni and 12 of 44 of Ir, against 4% of all others.", "We haven't compared a gradient at Th with measurement, so the known error doesn't cover it."], "caution": "Some of these results are doubtful; see the notes after them.", "values": {"sites": {"Th": {"Vzz_1e21_V_per_m2": 28.5, "asymmetry": 0.0, "isotope": "229Th", "quadrupole_coupling_size_MHz": 2146, "highest_NQR_line_MHz": 644}, "Ni": {"Vzz_1e21_V_per_m2": 2.85, "asymmetry": 0.0, "isotope": "61Ni", "quadrupole_coupling_size_MHz": 11.2, "highest_NQR_line_MHz": 5.58}, "B": {"Vzz_1e21_V_per_m2": -1.02, "asymmetry": 0.0, "Vzz_axis": "along c (towards a neighbouring C)", "isotope": "11B", "quadrupole_coupling_size_MHz": 1.0, "highest_NQR_line_MHz": 0.5}, "C": {"Vzz_1e21_V_per_m2": -1.37, "asymmetry": 0.0}}}, "structure": {"cell": {"a": 3.69, "c": 10.083}, "sites": [["Th", "2a", 0, 0, 0], ["Ni", "4d", 0, 0.5, 0.25], ["B", "4e", 0, 0, 0.3504], ["C", "2b", 0, 0, 0.5]], "relaxed_in": "r²SCAN", "starting_structure": "a calculated one from the Materials Project"}, "ground_state": {"method": "r²SCAN", "program": "our DFT code", "energy_above_hull_meV_per_atom": 0, "magnetic_order": "none"}, "notes_on_the_results": {"notes": ["By Löwdin's projections, B's p orbital along the axis of Vzz holds 0.93 electrons, and the two across it 0.87 each on average. These counts move charge from anions to cations, so they compare only between sites with like neighbours, and to about 0.03 electron. In our tests an imbalance of under 0.2 electron followed the gradient poorly.", "At Th, Ni and C, a coarser mesh of k-points may change the gradient by up to a quarter, or by 0.04 × 10²¹ V/m² where it is small."]}, "run_times": {"this_property": ["Our DFT code, r²SCAN single point with electric field gradients (6 atoms, 6,561 k-points): 12 s on 16 vCPUs (AMD EPYC).", "Our DFT code, r²SCAN single point with electric field gradients (6 atoms, 3,087 k-points): 17 s on 4 vCPUs (AMD EPYC).", "Our DFT code, r²SCAN single point (6 atoms, 1,600 k-points): 12 s on 4 vCPUs (AMD EPYC).", "Together these used 5.1 vCPU-minutes."]}}